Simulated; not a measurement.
{"formula": "HfCo3Al2", "space_group": "P4/mmm", "property": "magnetocrystalline anisotropy and orbital moments", "method": {"name": "r²SCAN with spin–orbit coupling, in the projected form, by second variation, summed by tetrahedra", "program": "dft", "known_error": "On 20 ferromagnetic metals in our tests, given their measured structures and orders, it had the measured easy direction for 16 and the anisotropy constant within a factor of two for 10, but another order can reverse its sign. r²SCAN has no unique form for spins that can tilt. On 60 random magnets with small cells, in the DFT code but with smearing, older PAW data and coarser k-meshes, the spin–orbit part in its multicollinear form, which we trust less, differed from the projected form's by a median of 21%, and had the other sign for 6. In the projected form, second variation came within 10% of self-consistent runs for 56 of the 58 of those that had both."}, "notes": ["In the calculated order, spins are parallel out to 2.82 Å, and opposed in half of the Co1–Co1 pairs at 2.95 Å and in half of the Co2–Co2 pairs at 2.95 Å. An element's sites are numbered as they come in the structure. The real crystal's pattern can be another.", "With so heavy an element, second variation can be a third off a self-consistent result.", "The anisotropy is for 0 K, and includes the dipolar energy. We haven't tested the orbital moments against measurements.", "The remaining notes are on the crystal's structure and ground state.", "r²SCAN puts the magnetic metals Cr, Fe and Co too low in energy beside many of their compounds, so one that has been made can seem unstable, most of all where that element is among its competing phases.", "r²SCAN can give a metal moments that are too large, or that the real one lacks, and can choose the wrong order."], "caution": "The crystal's structure or ground state is in some doubt; see the notes after the results.", "values": {"anisotropy_constant_MJ_per_m3": 0.29, "anisotropy_energy_meV_per_magnetic_atom": 0.047, "easy_axis": "a", "hard_axis": "c", "direction_is_clear_of_the_k_point_error": true, "orbital_moments_μB": {"spins along a": {"Co1": 0.034, "Co2": 0.05}, "spins along b": {"Co1": 0.028, "Co2": 0.051}}}, "structure": {"cell": {"a": 2.952, "c": 8.941}, "sites": [["Hf", "1a", 0, 0, 0], ["Co", "1d", 0.5, 0.5, 0.5], ["Co", "2h", 0.5, 0.5, 0.1846], ["Al", "2g", 0, 0, 0.3445]], "relaxed_in": "r²SCAN", "starting_structure": "a guess, made by putting other elements into a known structure and scaling its cell"}, "ground_state": {"method": "r²SCAN", "program": "dft", "energy_above_hull_meV_per_atom": 118, "magnetic_order": "antiferromagnetic"}, "notes_on_the_results": {"notes": ["Spin–orbit coupling is added to the collinear state by second variation. In r²SCAN the spin moments within atomic spheres are Co1 ±0.86, Co2 ±1.08 μB.", "The easiest direction is a. Spins along b cost 0.047 meV per magnetic atom more, and along c, the hardest, 0.078. The barrier between the first two is K = 0.289 MJ/m³, to within about 0.026 from the k-points and how they are summed. The order has less symmetry than the crystal, and this is for the domain whose spins are reversed by the shortest step along b and kept by that along a.", "In meV per magnetic atom, the energy along b less that along a is made of +0.0400 from spin–orbit coupling in second variation with smearing, −0.0036 from removing the smearing and +0.0104 from the dipolar fields between the atoms (without a sample's shape). Half the change in each element's spin–orbit energy is Hf −0.0449, Co +0.0895, Al −0.0010. That splits what two elements cause together equally between them, and would add up to the first part if second order were exact.", "Orbital moments are means over a site's atoms, projected on orthogonalised (Löwdin) atomic orbitals, in second variation, and positive where parallel to the atom's spin.", "The dipolar part is summed over the spin density of the run without spin–orbit coupling. It leaves out each atom's field on itself, taking an atom to be all the points that lie nearest to it. With touching spheres as the atoms, it would be +0.0092 meV per magnetic atom, in place of +0.0104.", "In its projected form, r²SCAN sees the spin density only along the direction that is being tested, so a tilt of the spins away from that direction has no exchange field.", "The finest k-mesh has 2,880 points. The directions' energies are summed on it by tetrahedra, which have no smearing but converge more slowly with the k-mesh. The density, the spin and orbital moments and the elements' shares have a Gaussian smearing of 0.1 eV. The PAW data and the cutoff, of 561 eV, are the defaults of the DFT code.", "The remaining notes are on the crystal's structure and ground state.", "In its magnetic order, a distortion strains the crystal by up to 1.7%, which is averaged out in the structure that is given."]}, "run_times": {"this_property": ["r²SCAN single point (12 atoms, 360 k-points, spin-polarised): 2.6 min on 8 vCPUs (Intel Xeon).", "NumPy and SciPy, dipolar sum over the spin density: 32 s on 8 vCPUs (Intel Xeon).", "r²SCAN single point with force-theorem magnetic anisotropy, continued from the converged state (12 atoms, 360 k-points, 2,880-point k-mesh for the non-self-consistent bands, spin-polarised): 15 min on 8 vCPUs (Intel Xeon).", "Together these used 2.4 vCPU-hours."]}}